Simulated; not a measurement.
{"material": "P4₁32 Ta₃Al₂C(100) on Fm-3m TiC(100)", "family": "joints between two conductors", "design": {"substrate": "TiC", "film": "Ta3Al2C", "fit": 1}, "method": "One abrupt interface between two stoichiometric slabs in vacuum, at 0 K, with the film strained to the substrate. Indices are on the axes of each space group's standard setting. Each crystal was relaxed beforehand in r²SCAN+rVV10 in VASP. The learned potential PET-MAD ranked its faces and endings, and with D3 chose the arrangement, and but for magnetic metals and some other magnets set the film's thinning and inner displacements and each slab's far face, which DFT holds as they are. r²SCAN+rVV10 in our DFT code (PAW, 480 eV, dipole correction) relaxed up to 6 Å on each side of the interface, and the same atoms of each slab alone, for up to three pairs of endings. The values are those of the pair with the highest work of separation less the cost of its two cuts, which is the potential's less what the bare slabs gain in DFT.", "check_against_measurements": {"summary": "The works were compared with published values for 30 pairs. The 6 pairs of solid elements, whose values rest on estimated surface energies, were 0.27 J/m² off (root mean square), but the 24 of a metal on a carbide, nitride or boride, mostly measured as liquid drops and then raised by 28% (the median by which the solid metals' calculated surface energies exceed their liquids' measured surface tensions), were 1.3 J/m² too high on average, and their differences hardly beat predicting none (1.15 against 1.26 J/m²). The work functions of 41 faces, nearly all of elements, were 0.31 eV off, and 0.11 eV too low on average. Works between other compounds, and the distance, are unchecked. About a fifth of the library was added after this comparison: most of its magnets, ordered alloys and semimetals, every crystal of over 24 atoms, and those with Pr, Nd or a noble gas.", "properties": {"work of separation": {"bar": "missed, with an error in a change of 1.18 J/m², against a bar of 0.45 and 1.44 for predicting no change", "least_change_taken_as_resolved": "1.45 J/m²"}, "contact potential": {"bar": "missed, with an error in a change of 0.41 eV, against a bar of 0.30 and 0.82 for predicting no change", "least_change_taken_as_resolved": "0.45 eV"}}}, "warnings": ["Nothing tests how far the two crystals would react in time, or whether this interface could be grown. Other faces, endings or oxygen contents can give very different values."], "caution": "Some of these results are doubtful; see the notes after them.", "substrate": {"formula": "TiC", "space_group": "Fm-3m", "lattice_lengths_A": [4.326, 4.326, 4.326], "face": "(100)", "cells_in_the_ending": 1, "outer_planes_before_relaxing": "TiC, TiC at 2.2 Å", "on_the_relaxed_bare_face": "each element's outermost atom lies at a depth of 0.0 Å for C and 0.1 Å for Ti", "bare_work_function_eV": 4.58}, "film": {"formula": "Ta3Al2C", "space_group": "P4_132", "lattice_lengths_A": [7.043, 7.043, 7.043], "face": "(100)", "cells_in_the_ending": 1, "outer_planes_before_relaxing": "TaC, TaAl at 0.5 Å, TaAl at 1.3 Å, TaC at 1.8 Å", "on_the_relaxed_bare_face": "each element's outermost atom lies at a depth of 0.0 Å for C, 0.1 Å for Ta and 0.2 Å for Al", "note": "The lattice lengths are the unstrained crystal's, and the bare levels the strained film's.", "bare_work_function_eV": 4.3}, "fit": "1 cell of Ta₃Al₂C(100) on 5 of TiC(100), with [001] along [01-3], in 46.8 Å² and 102 atoms; the film is strained by −2.9% and −2.9% in the plane and +2.5% along its normal", "values": {"work_of_separation_J_per_m2": 3.77, "shortest_distance_across_A": 1.42, "contact_potential_eV": -0.28}, "standard_errors": {}, "definitions": {"work_of_separation_J_per_m2": "The energy to part the interface into two relaxed slabs, with the film still strained.", "shortest_distance_across_A": "The shortest distance between an atom of the substrate and one of the film.", "contact_potential_eV": "The film's work function less the substrate's, on the bare faces that join."}, "search": ["the learned potential PET-MAD, with D3's dispersion, relaxed 48 placings of 3 pairs of endings, and has a work of separation of 4.23 J/m² for this one", "TiC ends, before relaxing and in one cell of its face, in TiC, TiC at 2.2 Å", "Ta₃Al₂C ends, before relaxing and in one cell of its face, in TaC, TaAl at 0.5 Å, TaAl at 1.3 Å, TaC at 1.8 Å", "Ta₃Al₂C is chiral, and the search may have laid it in either hand"], "other_endings": ["in the same DFT with Ta₃Al₂C ending in TaAl, TaC at 0.6 Å, TaAl at 1.0 Å, TaAl at 1.8 Å, which ranks 0.42 J/m² behind: contact potential −0.54 eV and work of separation 3.42 J/m², with a bare work function of 4.03 eV for Ta₃Al₂C and Al–C nearest across (its joined cell's furthest atom, of Ta, moved 0.27 Å)", "in the same DFT with Ta₃Al₂C ending in TaAl, TaAl at 0.9 Å, TaC at 1.4 Å, TaAl at 1.8 Å, which ranks 0.48 J/m² behind: contact potential −0.36 eV and work of separation 3.29 J/m², with a bare work function of 4.22 eV for Ta₃Al₂C and Al–C nearest across (its joined cell's furthest atom, of C, moved 0.71 Å)"], "bonding": "shortest distance across 1.42 Å (C–C, the film's atom first); contacts within 1.17 times their covalent radii and 0.7 Å of both atoms' shortest: C–C 2.1 per nm² at 1.42 Å, Al–C 4.3 per nm² at 2.04–2.09 Å, Ta–C 4.3 per nm² at 2.10–2.18 Å, Al–Ti 2.1 per nm² at 2.73 Å, Ta–Ti 2.1 per nm² at 3.09 Å", "structure": {"cell_A": [[3.059, 6.118, 0.0], [-6.118, 3.059, 0.0], [0.0, 0.0, 38.4]], "symbols": "Ti C Ti C Ti C Ti C Ti C Ti C Ti C Ti C Ti C Ti C Ti C Ti C Ti C Ti C Ti C Ti C Ti C Ti C Ti C Ti C Ti C Ti C Ti C Ti C Ti C Ti C Ti C Ti C Ti C Ti C Al Ta Ta Al Ta C Al Ta Ta Al Ta C Al Ta Ta Al Ta C Al Ta Ta Al Ta C Al Ta Ta Al Ta C Al Ta Ta Al Ta C Al Ta Ta Al Ta C", "substrate_atoms": 60, "positions_from_the_learned_potential_A": [[-1.53, 4.59, 7.03], [-3.06, 3.06, 6.93], [-3.06, 3.06, 9.12], [-1.53, 4.59, 9.1], [-1.53, 4.59, 11.26], [-3.06, 3.06, 11.25], [-3.05, 3.06, 13.42], [-1.53, 4.58, 13.42], [-1.54, 4.59, 15.58], [-3.07, 3.07, 15.6], [-3.05, 3.04, 17.71], [-1.5, 4.58, 17.73], [-1.53, 7.65, 7.03], [-3.06, 6.12, 6.93], [-3.06, 6.12, 9.12], [-1.53, 7.65, 9.1], [-1.53, 7.65, 11.26], [-3.06, 6.12, 11.25], [-3.05, 6.12, 13.42], [-1.53, 7.65, 13.42], [-1.53, 7.66, 15.59], [-3.07, 6.1, 15.6], [-3.04, 6.14, 17.68], [-1.54, 7.63, 17.72], [-4.59, 4.59, 7.03], [3.06, 6.12, 6.93], [-0.0, 0.0, 9.12], [-4.59, 4.59, 9.1], [-4.59, 4.59, 11.26], [3.06, 6.12, 11.25], [3.06, 6.12, 13.42], [-4.59, 4.59, 13.44], [-4.58, 4.58, 15.54], [0.0, 0.01, 15.58], [2.97, 6.1, 17.66], [-4.55, 4.6, 18.14], [1.53, 4.59, 7.03], [-0.0, 3.06, 6.93], [-0.0, 3.06, 9.12], [1.53, 4.59, 9.1], [1.53, 4.59, 11.26], [-0.0, 3.06, 11.25], [-0.0, 3.07, 13.41], [1.53, 4.59, 13.42], [1.54, 4.59, 15.56], [0.01, 3.05, 15.6], [0.01, 3.06, 17.65], [1.53, 4.61, 17.71], [-1.53, 1.53, 7.03], [-0.0, 6.12, 6.93], [-0.0, 6.12, 9.12], [-1.53, 1.53, 9.1], [-1.53, 1.53, 11.26], [-0.0, 6.12, 11.25], [-0.01, 6.12, 13.42], [-1.53, 1.53, 13.42], [-1.54, 1.54, 15.56], [-0.0, 6.12, 15.57], [0.02, 6.13, 17.62], [-1.54, 1.53, 17.69], [-0.89, 6.88, 31.47], [0.73, 4.74, 31.21], [-1.26, 1.91, 30.65], [-4.51, 5.2, 30.68], [-1.8, 4.67, 30.01], [2.1, 6.01, 30.24], [-3.81, 2.76, 29.79], [-3.03, 7.29, 29.55], [0.31, 6.27, 28.85], [0.38, 3.42, 28.78], [-0.01, 0.69, 28.36], [-1.76, 5.98, 28.33], [-1.96, 2.67, 27.93], [-3.59, 4.97, 27.75], [-1.51, 7.76, 27.1], [1.79, 4.62, 26.95], [-0.97, 4.99, 26.52], [-4.87, 3.7, 26.54], [1.02, 6.94, 26.11], [0.26, 2.46, 25.97], [-3.08, 3.44, 25.3], [-3.15, 6.26, 25.14], [-2.78, 9.01, 24.73], [-1.01, 3.71, 24.74], [-0.82, 7.09, 24.26], [0.81, 4.73, 24.18], [-1.25, 1.92, 23.53], [-4.52, 5.0, 23.33], [-1.8, 4.74, 23.0], [2.07, 5.99, 22.93], [-3.53, 2.76, 22.2], [-3.06, 7.23, 22.38], [0.27, 6.21, 21.7], [0.34, 3.36, 21.67], [0.1, 0.6, 21.2], [-1.85, 5.94, 21.17], [-1.84, 1.67, 19.69], [-3.74, 5.13, 20.36], [-1.61, 7.65, 19.85], [1.57, 4.72, 19.73], [-1.24, 4.48, 19.8], [-5.03, 3.84, 19.27]], "relaxed_positions_A": [[-1.53, 4.59, 7.03], [-3.06, 3.06, 6.93], [-3.06, 3.06, 9.12], [-1.53, 4.59, 9.1], [-1.53, 4.59, 11.26], [-3.06, 3.06, 11.25], [-3.05, 3.05, 13.4], [-1.53, 4.59, 13.42], [-1.54, 4.6, 15.55], [-3.07, 3.07, 15.6], [-3.04, 3.04, 17.67], [-1.49, 4.57, 17.73], [-1.53, 7.65, 7.03], [-3.06, 6.12, 6.93], [-3.06, 6.12, 9.12], [-1.53, 7.65, 9.1], [-1.53, 7.65, 11.26], [-3.06, 6.12, 11.25], [-3.05, 6.13, 13.4], [-1.53, 7.64, 13.42], [-1.54, 7.66, 15.57], [-3.08, 6.1, 15.61], [-3.03, 6.14, 17.71], [-1.53, 7.65, 17.76], [-4.59, 4.59, 7.03], [3.06, 6.12, 6.93], [-0.0, 0.0, 9.12], [-4.59, 4.59, 9.1], [-4.59, 4.59, 11.26], [3.06, 6.12, 11.25], [3.05, 6.11, 13.41], [-4.59, 4.59, 13.44], [-4.58, 4.57, 15.48], [0.01, 0.01, 15.59], [2.99, 6.1, 17.67], [-4.55, 4.62, 18.24], [1.53, 4.59, 7.03], [-0.0, 3.06, 6.93], [-0.0, 3.06, 9.12], [1.53, 4.59, 9.1], [1.53, 4.59, 11.26], [-0.0, 3.06, 11.25], [-0.01, 3.07, 13.4], [1.53, 4.59, 13.43], [1.54, 4.57, 15.55], [0.02, 3.05, 15.61], [-0.01, 3.07, 17.64], [1.53, 4.62, 17.75], [-1.53, 1.53, 7.03], [-0.0, 6.12, 6.93], [-0.0, 6.12, 9.12], [-1.53, 1.53, 9.1], [-1.53, 1.53, 11.26], [-0.0, 6.12, 11.25], [-0.0, 6.12, 13.41], [-1.53, 1.54, 13.42], [-1.52, 1.53, 15.55], [-0.0, 6.12, 15.58], [0.01, 6.14, 17.62], [-1.55, 1.53, 17.73], [-0.91, 6.85, 31.57], [0.71, 4.71, 31.31], [-1.28, 1.88, 30.75], [-4.53, 5.16, 30.78], [-1.82, 4.63, 30.1], [2.08, 5.98, 30.34], [-3.83, 2.73, 29.89], [-3.05, 7.26, 29.64], [0.29, 6.24, 28.95], [0.36, 3.38, 28.88], [-0.04, 0.66, 28.46], [-1.78, 5.95, 28.42], [-1.99, 2.63, 28.03], [-3.61, 4.94, 27.84], [-1.53, 7.73, 27.19], [1.76, 4.58, 27.05], [-0.99, 4.96, 26.62], [-4.9, 3.66, 26.63], [1.0, 6.91, 26.21], [0.24, 2.42, 26.07], [-3.1, 3.4, 25.4], [-3.17, 6.22, 25.24], [-2.8, 8.99, 24.82], [-1.04, 3.69, 24.84], [-0.84, 7.06, 24.36], [0.78, 4.69, 24.27], [-1.27, 1.91, 23.61], [-4.56, 4.97, 23.42], [-1.82, 4.71, 23.06], [2.06, 5.98, 23.03], [-3.58, 2.72, 22.31], [-3.08, 7.2, 22.47], [0.3, 6.2, 21.78], [0.28, 3.34, 21.73], [0.08, 0.57, 21.24], [-1.82, 5.96, 21.28], [-1.85, 1.79, 19.79], [-3.7, 5.04, 20.52], [-1.62, 7.61, 19.93], [1.63, 4.67, 19.79], [-1.23, 4.58, 19.81], [-5.14, 3.95, 19.35]], "largest_force_eV_per_A": 0.043}, "notes_on_the_results": {"warnings": ["The joined cell has rearranged, moving an atom of Al in Ta₃Al₂C by 1.3 Å, and another search could end elsewhere."]}, "run_times": ["structure search with the learned potential PET-MAD and D3 (102 atoms): 207 s on 16 vCPUs (AMD EPYC).", "r²SCAN+rVV10 relaxation of a slab in our DFT code, 7 runs (42 to 102 atoms): 24 to 267 s each on 16 vCPUs (AMD EPYC, Intel Xeon).", "r²SCAN+rVV10 single point of a slab in our DFT code, 7 runs (42 to 102 atoms): 30 to 167 s each on 16 vCPUs (AMD EPYC, Intel Xeon)."]}